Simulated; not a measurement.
{"formula": "Gd2Pd2O7", "space_group": "Fd-3m", "property": "Mössbauer parameters", "of": {"nucleus": "155Gd"}, "method": {"name": "r²SCAN", "program": "dft", "known_error": "In our tests its isomer shifts missed 17 measured ones by 0.02 mm/s on average, of a range of 0.7."}, "notes": ["The parameters are for atoms at rest. Velocities are for the γ ray of 86.5 keV. The coupling is eQVzz, for the ground level's tabulated quadrupole moment Q of +1270 mb (Stone, IAEA, INDC(NDS)-0833, 2021).", "The isomer shift is against a source in SmPd₃, from the density at the nucleus by a straight line that is fitted to the measured shifts of 17 sites. Thirteen of those sites are in closely related silicides, and none is in an oxide. In our tests on three metals, Vzz was 0.4 to 1.6 times the measured one.", "Spin–orbit coupling is left out, which can move the gradients at and beside Gd. In our tests it moved some heavy elements' by next to nothing, and Bi's in Bi₂Se₃ by over half.", "The gradients are those of the magnetic state, whose order, uneven filling of the orbitals or slight distortion can give a site a gradient or an asymmetry that the structure's symmetry forbids.", "The remaining notes are on the crystal's structure and ground state.", "The gap in r²SCAN is typically 20 to 30% too narrow, by our tests.", "r²SCAN can choose the wrong magnetic order, or give one to a crystal that really has none."], "structure": {"origin_choice": 2, "cell": {"a": 10.233}, "sites": [["Gd", "16c", 0, 0, 0], ["Pd", "16d", 0.5, 0.5, 0.5], ["O", "8a", 0.125, 0.125, 0.125], ["O", "48f", 0.4139, 0.125, 0.125]], "relaxed_in": "r²SCAN", "starting_structure": "a guess, made by putting other elements into another crystal's structure, and relaxing or resizing it with learned potentials"}, "values": {"sites": {"Gd": {"isomer_shift_mm_per_s": 0.5, "quadrupole_coupling_mm_per_s": -8.88, "Vzz_1e21_V_per_m2": -20.2, "asymmetry": 0, "Vzz_axis": "along ⟨111⟩ (towards a neighbouring O)"}}}, "ground_state": {"method": "r²SCAN", "program": "dft", "energy_above_hull_meV_per_atom": 0, "magnetic_order": "antiferromagnetic"}, "notes_on_the_results": {"notes": ["No hyperfine field is given, since in our tests at Eu and Gd its contact part was 3 to 8 times the whole measured field."]}, "run_times": {"this_property": ["r²SCAN single point with electric field gradients (22 atoms, 5×5×5 k-mesh, spin-polarised): 40 s on 16 vCPUs (Intel Xeon)."]}}